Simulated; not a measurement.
{"formula": "Mg3AgAl3Ge2", "space_group": "P-62m", "property": "optical response and colour of a metal", "method": {"name": "r²SCAN", "program": "dft", "known_error": "In our tests on 21 metals, its reflectance near 633 nm missed the measured one by 4 percentage points in the median, but by 19 to 28 in copper, TiN and AuAl₂, and in an earlier test by 38 in VN."}, "notes": ["The spectrum is that of independent particles, without local fields or spin–orbit coupling. The free electrons' damping isn't calculated, but taken as 0.1 eV. The transitions between bands are smeared by 0.1 eV, and their lifetimes, which would smooth peaks and dips, are left out.", "A reflectance is a flat surface's at normal incidence, and the colour is that of its mirror reflection in daylight. They and ε are means over polarisations. The film is free-standing and has that mean ε, and the sunlight is AM1.5G. The sphere is far smaller than the wavelength, and a value for a range is a mean over photon energy. The dip is the lowest clear local minimum from 390 to 750 nm, and its place is only rough.", "The lowest plasmon is taken as the first energy at which ε₁ rises through zero with an ε₂ under 2, or under 5 if that zero is sharp. The strongest peak of energy loss can lie far higher. Over 8 eV ε₁ often grazes zero, so the plasmon can be many eV wide, and another zero could have counted. Its energy hasn't been tested against measurement."], "structure": {"cell": {"a": 6.742, "c": 4.143}, "sites": [["Mg", "3f", 0.412, 0, 0], ["Ag", "1a", 0, 0, 0], ["Al", "3g", 0.7527, 0, 0.5], ["Ge", "2d", "1/3", "2/3", 0.5]], "relaxed_in": "r²SCAN", "starting_structure": "a calculated one from the Alexandria database"}, "values": {"unscreened_plasma_energy_of_free_electrons_eV": 4.32, "polarisation_of_plasmon_and_onset": "none, as they are those of the mean ε", "lowest_plasmon_eV": 14.84, "interband_onset_eV": null, "reflectance_percent": {"450 nm": 65, "550 nm": 57, "633 nm": 63, "650 nm": 64}, "permittivity_at_633_nm": {"ε1": 3.1, "ε2": 39}, "dip_in_reflectance": {"wavelength_nm": 560, "reflectance_percent": 57}, "interband_ε2": {"0.5 eV": 17, "0.75 eV": 18, "1 eV": 21, "1.25 eV": 34, "1.5 eV": 36, "2 eV": 38, "3 eV": 28, "5 eV": 5.4}, "colour_CIELAB": {"L*": 81, "a*": 4, "b*": -4, "C*": 6}, "sunlight_absorbed_by_an_opaque_piece_percent": 39, "daylight_through_a_10_nm_film_percent": 12, "width_of_hyperbolic_range_eV": 0.0, "absorption_of_a_small_sphere_in_water_um2_per_um3": {"400 to 700 nm": 8.0, "700 to 1350 nm": 2.7}, "mean_interband_ε2_from_800_to_2500_nm": 26}, "ground_state": {"method": "r²SCAN", "program": "dft", "energy_above_hull_meV_per_atom": 39, "magnetic_order": "none"}, "notes_on_the_results": {"notes": ["The mean ε₁ first rises through zero at 0.70 eV, but with an ε₂ of 23 that is too damped to count as a plasmon. The lowest zero that is sharp, or has little loss, is the plasmon at 14.84 eV.", "Up to 8 eV, the mean ε₂ of the transitions between bands has a local peak of 42 at 1.8 eV. It is already over 1 at 0.3 eV, the lowest energy that is looked at, so no onset is given. A clear window, in which it stays under 1 just above the plasmon, is looked for only where the plasmon lies under 5 eV.", "At 633 nm, by axis, ε is 7.5 + 51i across c and −5.6 + 16i along c. Depending on the polarisation, it reflects 66% across c and 58% along c, a contrast of 8 points.", "Between 0.5 and 5 eV, a small sphere of it in water absorbs with its most prominent peak at 2.12 eV, where its cross-section for each volume is 9.2 μm² per μm³ and ε is −0.13 + 12i for the polarisation that absorbs most. By 5 eV that cross-section has risen further, to 57. The sphere's plasmon needs ε₁ near −3.5 and a small ε₂.", "From 2.26 eV to 2.99 eV, ε₁ is negative for one polarisation and positive for another, and that is the widest of several such stretches. But to count as hyperbolic it has to be larger in size than ε₂ in both, and no such range is 0.05 eV wide. Within that stretch it comes nearest at 2.78 eV, where ε is −15 + 32i across c and 14 + 29i along c."]}, "run_times": {"this_property": ["r²SCAN single point with independent-particle optics (9 atoms, 539 k-points, 94 bands, k·p interpolation between the k-points): 82 s on 4 vCPUs (AMD EPYC)."]}}